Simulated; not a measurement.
{"formula": "PbIBr", "space_group": "P3m1", "property": "refractive index and optical absorption", "method": {"name": "r²SCAN with spin–orbit coupling, by independent particles, with the shift that would give HSE06's gap without the coupling, and without excitons, local fields or phonons", "program": "dft", "known_error": "In our tests it missed 15 measured gaps of compounds of Tl, Pb or Bi by 0.4 eV on average, mostly too low, and eight refractive indices were 4% too high."}, "notes": ["Each transition is smeared by 0.1 eV, which limits how well an onset is placed.", "Local fields would lower the index and the absorption most for light polarised perpendicular to its layers. In our tests on four layered semiconductors, that index less the one within the layers was 0.2 to 0.6 too high, so a large birefringence may be half the real one, and a small one many times too small or of the wrong sign.", "In our tests on five halides of Tl or Pb, HSE06's gap with the coupling was 0.4 to 1.0 eV narrower than the measured one.", "The remaining notes are on the crystal's structure and ground state.", "Without spin–orbit coupling, the gap in r²SCAN+rVV10 of a halide of Tl or Pb is typically about 10% too narrow.", "With spin–orbit coupling a gap in r²SCAN+rVV10 is usually too narrow, so it needn't be nearer the real one than the gap without."], "caution": "The crystal's structure or ground state is in some doubt; see the notes after the results.", "values": {"refractive_index_at_long_wavelengths": 2.43, "electronic_permittivity": 5.89, "refractive_index_at_589_nm": 2.68, "refractive_index_at_589_nm_by_polarisation": {"across c": 2.74, "along c": 2.56}, "birefringence_at_long_wavelengths": 0.104, "birefringence_at_589_nm": 0.18, "abbe_number": null, "onset_of_direct_absorption_at_1_per_μm_eV": 2.47, "onset_above_band_gap_eV": 0.06, "onset_of_direct_absorption_at_10_per_μm_eV": 2.95, "direct_absorption_at_589_nm_per_μm": 0, "efficiency_of_an_ideal_solar_cell_0.5_μm_thick_by_direct_absorption_percent": 12.8}, "structure": {"cell": {"a": 4.484, "c": 6.651}, "sites": [["Pb", "1a", 0, 0, 0], ["I", "1b", "1/3", "2/3", 0.289], ["Br", "1c", "2/3", "1/3", 0.7565]], "relaxed_in": "r²SCAN+rVV10", "starting_structure": "a calculated one from the Alexandria database"}, "ground_state": {"method": "r²SCAN+rVV10", "program": "dft", "energy_above_hull_meV_per_atom": 23, "magnetic_order": "none"}, "notes_on_the_results": {"notes": ["Every transition is moved up by 0.37 eV, which without the coupling would make the least direct gap 3.17 eV, as in HSE06. The coupling narrows r²SCAN's least direct gap by 0.77 eV, to 2.04 eV, which the shift makes 2.40 eV. It narrows r²SCAN's band gap by 0.77 eV, and the same change turns the 3.17 eV in HSE06 into 2.40 eV.", "Some polarisation reaches 1 per μm at 2.44 eV, and at 2.66 eV all of them do, a spread of 0.22 eV. By axis, it is first reached at 2.44 eV across c and 2.66 eV along c.", "Up to 9 eV, the mean ε₂, smoothed by 0.1 eV, has peaks of 8.4 at 4.0 eV and 8.7 at 5.8 eV.", "The mean index rises by 0.3030 from 656 to 486 nm, for an Abbe number of 5.6, which doesn't count, since the crystal absorbs at or near those wavelengths.", "Sunlight (AM1.5G) offers 7.5 mA/cm² above the band gap of 2.40 eV, of which a film 500 nm thick on a mirror, with no reflection at its front, absorbs 6.6. With only the radiative loss of a perfect absorber with that gap, a film's efficiency would be 12.8%.", "Without the coupling, by the same functional and shift, absorption would reach 1 per μm at 3.43 eV, which is 0.26 eV above its band gap of 3.17 eV; the spread between polarisations would be 0.34 eV; the index at 589 nm would be 2.49; the Abbe number would be 11.6; a film's efficiency would be 1.9%.", "The remaining notes are on the crystal's structure and ground state.", "The crystal lies 23 meV per atom above another structure of this formula, one from the Materials Project in space group Pnma."]}, "run_times": {"this_property": ["r²SCAN single point, 2 runs (3 atoms): 4 s (100 k-points) and 7 s (450 k-points) on 4 vCPUs (Intel Xeon).", "r²SCAN single point with band energies, 2 runs (3 atoms, 100 k-points): 7 s (bands at 74 k-points) and 7 s (bands at 6 k-points) on 4 vCPUs (Intel Xeon).", "HSE06 single point with band energies (3 atoms, 100 k-points, bands at 2 k-points): 15 s on 16 vCPUs (Intel Xeon).", "r²SCAN+SOC single point with band energies (3 atoms, 100 k-points, with a search for the band edges over many further k-points): 6 s on 16 vCPUs (Intel Xeon).", "r²SCAN+SOC single point with independent-particle optics (3 atoms, 240 k-points, 30,000-point k-mesh for the optics, 80 bands): 7.7 min on 16 vCPUs (Intel Xeon).", "r²SCAN single point with independent-particle optics (3 atoms, 240 k-points, 30,000-point k-mesh for the optics, 40 bands): 61 s on 16 vCPUs (Intel Xeon).", "r²SCAN single point with independent-particle optics (3 atoms, 240 k-points, 40 bands, k·p interpolation between the k-points): 23 s on 4 vCPUs (Intel Xeon).", "Together these used 2.5 vCPU-hours."]}}